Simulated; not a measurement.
{"formula": "Pr2O3", "space_group": "P-3m1", "property": "relaxed structure and ground state", "method": {"name": "LDA", "program": "our DFT code", "in_general": "The crystal is relaxed with density functional theory in our DFT code, a plane-wave PAW code, using LDA, the local density approximation, with spin. DFT starts from a learned potential's guess (PET-MAD or PET-OMat) where that lies near the starting structure, and from the starting structure too where the guess goes far. A few collinear magnetic orders are tried wherever a moment survives, and the relaxation keeps the starting symmetry unless such an order lowers it. All this is at 0 K, for perfectly ordered crystals, without zero-point energy, spin–orbit coupling, a Hubbard U or long-range dispersion forces.", "caveats": ["Holding 4f in the core can leave false steps in formation energy against La and Lu, which keep it in the valence. We haven't measured them in LDA. A frozen 4f shell overstates the lanthanides' contraction. In our r²SCAN tests against measured cells, insulators' volumes were typically 2% too large with Pr or Nd and 1 to 2% too small with Dy to Tm, against 0.5% too large with Y, La or Lu.", "Its PAW files were made for PBE, and in tests two programs' LDA formation energies typically differed by 0.01 eV per atom, and by 0.02 in oxides.", "A structure of 1926 has it in P321. This is the accepted one, in P-3m1.", "Our PAW files hold the 4f electrons of Pr in the core, as those of a trivalent ion, so its 4f moments and levels are left out unless a method treats that shell by name."]}, "notes": ["Pr is calculated as trivalent, with its 4f electrons held in the core, so their moment and levels are left out. Its PAW file is pslibrary's, regenerated by Quantum ESPRESSO 7.5's atomic code with an added f projector that was set by agreement with VASP.", "Holding 4f in the core can leave false steps in formation energy against La and Lu, which keep it in the valence. We haven't measured them in LDA. A frozen 4f shell overstates the lanthanides' contraction. In our r²SCAN tests against measured cells, insulators' volumes were typically 2% too large with Pr or Nd and 1 to 2% too small with Dy to Tm, against 0.5% too large with Y, La or Lu."], "structure": {"cell": {"a": 3.847, "c": 5.941}, "sites": [["Pr", "2d", "1/3", "2/3", 0.2458], ["O", "1a", 0, 0, 0], ["O", "2d", "1/3", "2/3", 0.6456]], "relaxed_in": "LDA", "starting_structure": "a calculated one from the Materials Project", "before_relaxation": {"space_group": "P-3m1", "cell": {"a": 3.889, "c": 6.059}, "sites": [["Pr", "2d", "1/3", "2/3", 0.2472], ["O", "1a", 0, 0, 0], ["O", "2d", "1/3", "2/3", 0.6455]]}}, "values": {"volume_Å3_per_atom": 15.23, "density_g_per_cm3": 7.19, "formation_energy_eV_per_atom": -3.568, "band_gap_eV": 3.71, "least_direct_gap_eV": 3.95, "magnetic_order_without_4f_moments": "none"}, "notes_on_the_results": {"notes": ["Relaxed Pr₂O₃: space group P-3m1, 5 atoms in the primitive cell, 15.23 Å³ per atom, 7.19 g/cm³", "Neighbours: Pr has 7 O (3 at 2.31, 1 at 2.38 and 3 at 2.66 Å) [1 more O at 3.57 Å]. O1 has 6 Pr at 2.66 Å. O2 has 4 Pr (3 at 2.31 and 1 at 2.38 Å). The shortest Pr–Pr distance is 3.67 Å.", "Formation energy: −3.568 eV per atom, from double hcp Pr (space group P6_3/mmc) and O₂ molecules.", "Magnetism: no moments survive from a start with parallel spins. Pr's 4f moment is left out, since its 4f electrons are held in the core.", "Band gap (LDA): 3.71 eV, indirect, from Γ to K. The least direct gap is 3.95 eV, at K."]}, "run_times": {"this_calculation": ["Our DFT code, LDA single point, 2 runs (5 atoms): 2 s (144 k-points, spin-polarised) and 2 s (700 k-points) on 4 vCPUs (AMD EPYC).", "Our DFT code, LDA relaxation (5 atoms, 144 k-points, 7 steps): 8 s on 4 vCPUs (AMD EPYC).", "Our DFT code, LDA single point with band energies, 3 runs (5 atoms, 144 k-points): from 1 s (bands at 17 k-points) to 6 s (bands at 126 k-points) on 4 vCPUs, summing to 10 s.", "Together these used 88 vCPU-seconds."]}}